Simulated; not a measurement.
{"formula": "Ca4CdO5", "space_group": "I4/m", "property": "orbital make-up of the electronic states", "method": {"name": "r²SCAN, with Löwdin's projections of the states", "program": "our DFT code", "known_error": "In our tests on 61 crystals, our DFT code and VASP agreed within 0.05 eV on a centre and 1 point on a share nine times in ten, but another choice of orbitals often changes a share by 10 to 60% of itself, and typically moves a centre by 0.1 eV, or by 0.3 for an early metal's d and 0.7 for a metal's p."}, "notes": ["Our DFT code projects the states on free atoms' orbitals, made orthogonal by Löwdin's method, and our own script averages over energy, so counts and shares are approximate.", "A shell's centre is the mean energy of the middle 80% of its filled states, over all its element's atoms, and its marks are the means around their 10% and 90% points. Its count includes its share of the bonds, so a formally empty shell has one too.", "What a shell has below the lowest energy that is counted, as in the 2s bands of N, O and F, is left out, so its count can be short.", "In our tests against measurement (in arXiv:1505.05245 and arXiv:2007.11150), r²SCAN put the d states of Zn and Cd 1.6 to 3.2 eV too high.", "Energies are from the valence-band top, and states are counted down to −12 eV, or −17 for Cd 4d. A shell may have gaps between its marks, so its centre is a mean and needn't be a level. Weight in a distant band can pull a mark far out, and the centre too.", "The shares of the highest filled and the lowest empty state are means over any states that are degenerate with them. Those within 0.3 eV can differ, since a flatter band nearby can outweigh that state.", "The empty d shell of Ca is projected on for the shares, and not for the counts.", "The d shell of Ca is wide enough to take in part of the neighbours' states, so its weight in the filled states can be too high.", "The remaining notes are on the crystal's structure and ground state.", "The gap in r²SCAN is typically 20 to 30% too narrow, by our tests."], "caution": "Some of these results are doubtful; see the notes after them.", "structure": {"cell": {"a": 7.542, "c": 4.779}, "sites": [["Ca", "8h", 0.2014, 0.3985, 0], ["Cd", "2a", 0, 0, 0], ["O", "2b", 0, 0, 0.5], ["O", "8h", 0.1008, 0.6977, 0]], "relaxed_in": "r²SCAN", "starting_structure": "a calculated one from the Open Quantum Materials Database"}, "values": {"filled_shells": {"Cd 4d": {"electrons_per_atom": 10.0, "centre_eV": -6.6, "lower_mark_eV": -6.7, "upper_mark_eV": -6.0}, "O 2p": {"electrons_per_atom": 5.4, "centre_eV": -1.36, "lower_mark_eV": -2.6, "upper_mark_eV": -0.5}}, "shares_within_0.3_eV_of_the_valence_band_top_percent": {"O 2p": 88, "Cd 4d": 7, "Ca 3d": 3, "the rest": 3}, "shares_within_0.3_eV_of_the_conduction_band_bottom_percent": {"O 2p": 14, "Ca 3d": 1, "the rest": 85}, "shares_of_the_highest_filled_state_percent": {"O 2p": 86, "Cd 4d": 9, "Ca 3d": 3, "the rest": 3}, "shares_of_the_lowest_empty_state_percent": {"O 2p": 11, "Ca 3d": 1, "the rest": 88}}, "ground_state": {"method": "r²SCAN", "program": "our DFT code", "energy_above_hull_meV_per_atom": 0, "magnetic_order": "none"}, "notes_on_the_results": {"notes": ["The rest of the states lies in shells that aren't named, such as most elements' outer s, or in no orbital, as between the atoms. At the conduction-band bottom it is so large that the named shells are a poor description. Most metals' empty p shells aren't projected on, so their neighbours' counts and shares take in part of that weight."]}, "run_times": {"this_property": ["Our DFT code, r²SCAN single point with density of states, 2 runs (10 atoms, 6×6×6 k-mesh, 14×14×14 k-mesh for the density of states): 12 s each on 16 vCPUs (AMD EPYC).", "Of these, the runs added for the analysis of the shells (methods run: r²SCAN) used 3.2 vCPU-minutes.", "Of these, the runs added for the analysis of the band edges (methods run: r²SCAN) used 3.2 vCPU-minutes.", "A calculation may also rest on runs that weren't added for it."]}}